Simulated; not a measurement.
{"material": "SrHfO₃/NaTaO₃ on BaTi₀.₇₅Ge₀.₂₅O₃(001)", "family": "junctions of perovskite oxides", "design": {"substrate": "BaTi0.75Ge0.25O3", "face": "001", "first": "SrHfO3", "second": "NaTaO3"}, "junction": "SrHfO₃/NaTaO₃ on BaTi₀.₇₅Ge₀.₂₅O₃(001)", "structure": "perovskite", "substrate": "BaTi₀.₇₅Ge₀.₂₅O₃", "face": "(001)", "method": {"program": "dft", "version": "0.2.0 for most permittivities and relaxations of superlattices", "settings": "PAW at 520 eV. Each layer is relaxed in r²SCAN as a strained bulk crystal. Its band edges are those of a dielectric-dependent hybrid, which is PBE0 with its share of exact exchange set once to the inverse of the layer's electronic permittivity in r²SCAN. r²SCAN adds the shifts from a finer k-mesh and from spin–orbit coupling. The potentials at the atoms of an r²SCAN superlattice line up the two layers, whose middles are held while the interfaces relax, and the barriers are the mean of its two interfaces'."}, "check_against_measurements": {"summary": "The barrier for holes was compared with five measured junctions (Schafranek et al., 2011; Treske et al., 2015; Baniecki et al., 2017; Kim et al., 2019; Hoffmann et al., 2026), which are too few for a verdict. Two of the five are photoemission values that their authors think 0.3 and 0.4 eV too small, and two more junctions were left out since laboratories disagree. Its mean error was 0.58 eV in a value, more than the measured values' mean size of 0.34 eV, and 0.43 eV in a change between two junctions, which beats predicting no change (0.73 eV) only through one of the five. Two barriers calculated as 1.1 eV were measured as 0.16 and 0.30 eV, and one calculated as −0.54 eV as 0.15 eV. HSE06, which hadn't been chosen beforehand, did better on the same five, with 0.37 eV in a value and 0.16 eV in a change. The barrier for electrons did worse than predicting no change, with a mean error of 1.2 eV on six junctions, whose values were derived from valence offsets and gaps, or from tunnelling fits that their authors call underestimates (Kim et al., 2017 and 2019; Cho et al., 2021). Alloys and the gaps are unchecked.", "properties": {"barrier for holes": {"bar": "missed, with too few cases, an error in a change of 0.43 eV, against a bar of 0.35 and 0.73 for predicting no change, and an error in a value of 0.58 eV, against a bar of 0.17", "least_change_taken_as_resolved": "0.75 eV"}}, "failed": {"barrier for electrons": "an error in a change of 0.83 eV, against a bar of 0.13 and 0.27 for predicting no change"}}, "warnings": "An alloy is one small ordered cell, the interfaces are undoped, and the atoms don't vibrate. Whether a layer could be grown, or would relax its strain, separate or take another structure, is untested. Each bulk layer keeps a centre of inversion, so a ferroelectric is calculated unpolarised. The superlattice's free planes can polarise. In five junctions with a titanate, barring their moves in the plane changed the r²SCAN line-up by up to 0.05 eV. Relaxed in the DFT code's r²SCAN, eleven alloys' lattice constants lay from 0.1% below to 0.8% above the interpolated ones, so an alloy's strains can be out by that much. Two B cations in equal amounts are in rock-salt order, whose gap may be far from a random alloy's. The layers share an AO plane at one interface and a BO₂ plane at the other, and the barriers are the mean of the two. Those planes leave no charge even where the cations' valences differ, so any electron gas is left out.", "definitions": "The barrier for electrons is the second layer's conduction edge less the first's, and that for holes is the first's valence edge less the second's. Of the four methods, the last is the result, and the only one that the check against measurements speaks of. The substrate only sets the lattice in the plane. Strain is positive under tension, against a lattice that in an alloy is interpolated linearly between calculated ones.", "barriers_from_the_first_layer_into_the_second_eV": {"r²SCAN": {"electrons": -1.8, "holes": -0.021}, "HSE06": {"electrons": -1.836, "holes": -0.109}, "dielectric-dependent hybrid": {"electrons": -1.935, "holes": -0.293}, "that hybrid with spin–orbit coupling": {"electrons": -1.962, "holes": -0.232}}, "calculated_alignment": "straddling (type I)", "layers": [{"material": "SrHfO₃", "is_an_ordered_model_of_an_alloy": false, "strains_along_the_cell_vectors_in_the_plane_percent": [-2.73, -2.73], "principal_strains_in_the_plane_percent": [-2.73, -2.73], "strain_along_the_growth_percent": 2.62, "mean_bonds_A": {"Hf–O": 2.064}, "mean_B_O_B_angles_degrees": {"in the plane": 152.3, "across the plane": 179.9}, "electronic_permittivity_r2scan": 4.11, "share_of_exact_exchange": 0.243, "orbitals_of_the_edges_r2scan": {"valence": {"O 2p": 0.98, "Hf 5p": 0.008, "Hf 4f": 0.01}, "conduction": {"O 2p": 0.035, "Hf 5d": 0.964}}, "gap_eV": {"r²SCAN": 4.674, "HSE06": 5.756, "dielectric-dependent hybrid": 6.437, "that hybrid with spin–orbit coupling": 6.293}, "structure_before_relaxing_A": {"symbols": ["O", "O", "O", "O", "O", "O", "O", "O", "O", "O", "O", "O", "Hf", "Hf", "Hf", "Hf", "Sr", "Sr", "Sr", "Sr"], "cell": [[5.622, 0.0, 0.0], [0.0, 5.622, 0.0], [0.0, 0.0, 8.311068]], "positions": [[1.26495, 1.54605, -0.207781], [4.07595, 1.26495, 0.207781], [1.54605, 4.35705, -0.207781], [4.35705, 4.07595, 0.207781], [0.281095, 0.0, 2.077767], [2.529905, 2.811, 2.077767], [1.54605, 1.26495, 4.363315], [4.35705, 1.54605, 3.947753], [1.26495, 4.07595, 4.363315], [4.07595, 4.35705, 3.947753], [-0.281095, 0.0, 6.233301], [3.092095, 2.811, 6.233301], [0.0, 0.0, 0.0], [2.811, 2.811, 0.0], [0.0, 0.0, 4.155534], [2.811, 2.811, 4.155534], [2.811, 0.0, 2.077767], [0.0, 2.811, 2.077767], [2.811, 0.0, 6.233301], [0.0, 2.811, 6.233301]]}, "structure_after_relaxing_A": {"symbols": ["O", "O", "O", "O", "O", "O", "O", "O", "O", "O", "O", "O", "Hf", "Hf", "Hf", "Hf", "Sr", "Sr", "Sr", "Sr"], "cell": [[5.622, 0.0, 0.0], [0.0, 5.622, 0.0], [0.0, 0.000483, 8.388231]], "positions": [[1.059067, 1.752418, 8.389524], [3.870067, 1.059065, -0.001294], [1.751933, 4.563418, 8.389524], [4.562933, 3.870065, -0.001294], [-0.001967, 0.000121, 2.097058], [2.812967, 2.811121, 2.097058], [1.751933, 1.059306, 4.192822], [4.562933, 1.752177, 4.195409], [1.059067, 3.870306, 4.192822], [3.870067, 4.563177, 4.195409], [5.623967, 0.000362, 6.291173], [2.809033, 2.811362, 6.291173], [-0.0, -0.0, -0.0], [2.811, 2.811, -0.0], [-0.0, 0.000242, 4.194115], [2.811, 2.811242, 4.194115], [2.811422, 0.000121, 2.097058], [-0.000422, 2.811121, 2.097058], [2.810578, 0.000362, 6.291173], [0.000422, 2.811362, 6.291173]]}}, {"material": "NaTaO₃", "is_an_ordered_model_of_an_alloy": false, "strains_along_the_cell_vectors_in_the_plane_percent": [2.4, 2.4], "principal_strains_in_the_plane_percent": [2.4, 2.4], "strain_along_the_growth_percent": -0.48, "mean_bonds_A": {"Ta–O": 1.994}, "mean_B_O_B_angles_degrees": {"in the plane": 164.6, "across the plane": 157.3}, "electronic_permittivity_r2scan": 4.76, "share_of_exact_exchange": 0.21, "orbitals_of_the_edges_r2scan": {"valence": {"O 2p": 0.999}, "conduction": {"O 2p": 0.023, "Ta 5d": 0.973}}, "gap_eV": {"r²SCAN": 2.852, "HSE06": 3.811, "dielectric-dependent hybrid": 4.209, "that hybrid with spin–orbit coupling": 4.1}, "structure_before_relaxing_A": {"symbols": ["O", "O", "O", "O", "O", "O", "O", "O", "O", "O", "O", "O", "Ta", "Ta", "Ta", "Ta", "Na", "Na", "Na", "Na"], "cell": [[5.622, 0.0, 0.0], [0.0, 5.622, 0.0], [0.0, 0.0, 7.655091]], "positions": [[1.26495, 1.54605, -0.191353], [4.07595, 1.26495, 0.191353], [1.54605, 4.35705, -0.191353], [4.35705, 4.07595, 0.191353], [0.281135, 0.0, 1.913773], [2.529865, 2.811, 1.913773], [1.26495, 1.54605, 4.018899], [4.07595, 1.26495, 3.636192], [1.54605, 4.35705, 4.018899], [4.35705, 4.07595, 3.636192], [-0.281135, 0.0, 5.741318], [3.092135, 2.811, 5.741318], [0.0, 0.0, 0.0], [2.811, 2.811, 0.0], [0.0, 0.0, 3.827546], [2.811, 2.811, 3.827546], [2.811, 0.0, 1.913773], [0.0, 2.811, 1.913773], [2.811, 0.0, 5.741318], [0.0, 2.811, 5.741318]]}, "structure_after_relaxing_A": {"symbols": ["O", "O", "O", "O", "O", "O", "O", "O", "O", "O", "O", "O", "Ta", "Ta", "Ta", "Ta", "Na", "Na", "Na", "Na"], "cell": [[5.622, 0.0, 0.0], [0.0, 5.622, 0.0], [0.0, 0.0, 7.727764]], "positions": [[1.405227, 1.405803, 7.458362], [4.216227, 1.405197, 0.269402], [1.405773, 4.216803, 7.458362], [4.216773, 4.216197, 0.269402], [0.387581, 0.000289, 1.931941], [2.423419, 2.811289, 1.931941], [1.405227, 1.405803, 4.133284], [4.216227, 1.405197, 3.59448], [1.405773, 4.216803, 4.133284], [4.216773, 4.216197, 3.59448], [5.234419, -0.000289, 5.795823], [3.198581, 2.810711, 5.795823], [-0.0, 0.0, 0.0], [2.811, 2.811, 0.0], [0.0, -0.0, 3.863882], [2.811, 2.811, 3.863882], [2.852609, -0.000175, 1.931941], [-0.041609, 2.810825, 1.931941], [2.769391, 0.000175, 5.795823], [0.041609, 2.811175, 5.795823]]}}], "superlattice": {"thicknesses_A": {"NaTaO₃": 21.3, "SrHfO₃": 27.3}, "atoms_held": [1, 3, 6, 8, 11, 14, 17, 20, 23, 26, 29, 31, 34, 36, 39, 42, 45, 48, 51, 53, 56, 59, 63, 66, 70, 73, 76, 79, 82, 85, 89, 92, 95, 98, 102, 105, 108, 111, 115, 118], "structure_before_relaxing_A": {"symbols": ["O", "O", "O", "O", "O", "O", "O", "O", "O", "O", "O", "O", "O", "O", "O", "O", "O", "O", "O", "O", "O", "O", "O", "O", "O", "O", "O", "O", "O", "O", "O", "O", "O", "Ta", "Ta", "Ta", "Ta", "Ta", "Ta", "Ta", "Ta", "Ta", "Ta", "Ta", "Na", "Na", "Na", "Na", "Na", "Na", "Na", "Na", "Na", "Na", "Na", "O", "O", "O", "O", "O", "O", "O", "O", "O", "O", "O", "O", "O", "O", "O", "O", "O", "O", "O", "O", "O", "O", "O", "O", "O", "O", "O", "O", "O", "O", "O", "O", "O", "O", "O", "O", "O", "O", "O", "Hf", "Hf", "Hf", "Hf", "Hf", "Hf", "Hf", "Hf", "Hf", "Hf", "Hf", "Hf", "Hf", "Sr", "Sr", "Sr", "Sr", "Sr", "Sr", "Sr", "Sr", "Sr", "Sr", "Sr", "Sr", "Sr"], "cell": [[5.622, 0.0, 0.0], [0.0, 5.622, 0.0], [0.0, 0.00157, 48.513102]], "positions": [[1.405227, 1.407373, 48.2437], [1.405227, 1.405803, 7.458362], [1.405227, 1.405803, 15.186126], [4.216227, 1.405197, 7.997166], [4.216227, 1.405197, 15.72493], [1.405773, 4.218373, 48.2437], [1.405773, 4.216803, 7.458362], [1.405773, 4.216803, 15.186126], [4.216773, 4.216197, 7.997166], [4.216773, 4.216197, 15.72493], [0.387581, 0.000289, 1.931941], [0.387581, 5.622289, 9.659705], [0.387581, 5.622289, 17.387469], [2.423419, 2.811289, 1.931941], [2.423419, 2.811289, 9.659705], [2.423419, 2.811289, 17.387469], [1.405227, 1.405803, 4.133284], [1.405227, 1.405803, 11.861048], [1.405227, 1.405803, 19.588812], [4.216227, 1.405197, 3.59448], [4.216227, 1.405197, 11.322244], [4.216227, 1.405197, 19.050008], [1.405773, 4.216803, 4.133284], [1.405773, 4.216803, 11.861048], [1.405773, 4.216803, 19.588812], [4.216773, 4.216197, 3.59448], [4.216773, 4.216197, 11.322244], [4.216773, 4.216197, 19.050008], [5.234419, 5.621711, 5.795823], [5.234419, 5.621711, 13.523587], [3.198581, 2.810711, 5.795823], [3.198581, 2.810711, 13.523587], [3.198581, 2.810711, 21.251351], [-0.0, -0.0, -0.0], [-0.0, 5.622, 7.727764], [-0.0, 5.622, 15.455528], [2.811, 2.811, 7.727764], [2.811, 2.811, 15.455528], [-0.0, 5.622, 3.863882], [-0.0, 5.622, 11.591646], [-0.0, 5.622, 19.31941], [2.811, 2.811, 3.863882], [2.811, 2.811, 11.591646], [2.811, 2.811, 19.31941], [2.852609, 5.621825, 1.931941], [2.852609, 5.621825, 9.659705], [2.852609, 5.621825, 17.387469], [5.580391, 2.810825, 1.931941], [5.580391, 2.810825, 9.659705], [5.580391, 2.810825, 17.387469], [2.769391, 5.622175, 5.795823], [2.769391, 5.622175, 13.523587], [0.041609, 2.811175, 5.795823], [0.041609, 2.811175, 13.523587], [0.041609, 2.811175, 21.251351], [1.059067, 1.752056, 23.349702], [1.059067, 1.752539, 31.737933], [1.059067, 1.753022, 40.126164], [3.870067, 1.059186, 23.347115], [3.870067, 1.059669, 31.735346], [3.870067, 1.060152, 40.123577], [3.870067, 1.060635, 48.511808], [1.751933, 4.563056, 23.349702], [1.751933, 4.563539, 31.737933], [1.751933, 4.564022, 40.126164], [4.562933, 3.870186, 23.347115], [4.562933, 3.870669, 31.735346], [4.562933, 3.871152, 40.123577], [4.562933, 3.871635, 48.511808], [5.620033, 5.622242, 25.445467], [5.620033, 5.622725, 33.833698], [5.620033, 5.623208, 42.221929], [2.812967, 2.811242, 25.445467], [2.812967, 2.811725, 33.833698], [2.812967, 2.812208, 42.221929], [1.751933, 1.059427, 27.541231], [1.751933, 1.05991, 35.929462], [1.751933, 1.060393, 44.317693], [4.562933, 1.752298, 27.543818], [4.562933, 1.752781, 35.932049], [4.562933, 1.753264, 44.32028], [1.059067, 3.870427, 27.541231], [1.059067, 3.87091, 35.929462], [1.059067, 3.871393, 44.317693], [3.870067, 4.563298, 27.543818], [3.870067, 4.563781, 35.932049], [3.870067, 4.564264, 44.32028], [0.001967, 5.622, 21.251351], [0.001967, 5.622483, 29.639582], [0.001967, 5.622966, 38.027813], [0.001967, 5.623449, 46.416044], [2.809033, 2.811483, 29.639582], [2.809033, 2.811966, 38.027813], [2.809033, 2.812449, 46.416044], [-0.0, 5.622121, 23.348409], [-0.0, 5.622604, 31.73664], [-0.0, 5.623087, 40.124871], [2.811, 2.811121, 23.348409], [2.811, 2.811604, 31.73664], [2.811, 2.812087, 40.124871], [2.811, 2.811, 0.0], [-0.0, 5.622363, 27.542524], [-0.0, 5.622846, 35.930755], [-0.0, 5.623329, 44.318986], [2.811, 2.811363, 27.542524], [2.811, 2.811846, 35.930755], [2.811, 2.812329, 44.318986], [2.811422, 5.622242, 25.445467], [2.811422, 5.622725, 33.833698], [2.811422, 5.623208, 42.221929], [5.621578, 2.811242, 25.445467], [5.621578, 2.811725, 33.833698], [5.621578, 2.812208, 42.221929], [2.810578, 5.622, 21.251351], [2.810578, 5.622483, 29.639582], [2.810578, 5.622966, 38.027813], [2.810578, 5.623449, 46.416044], [0.000422, 2.811483, 29.639582], [0.000422, 2.811966, 38.027813], [0.000422, 2.812449, 46.416044]]}, "structure_after_relaxing_A": {"symbols": ["O", "O", "O", "O", "O", "O", "O", "O", "O", "O", "O", "O", "O", "O", "O", "O", "O", "O", "O", "O", "O", "O", "O", "O", "O", "O", "O", "O", "O", "O", "O", "O", "O", "Ta", "Ta", "Ta", "Ta", "Ta", "Ta", "Ta", "Ta", "Ta", "Ta", "Ta", "Na", "Na", "Na", "Na", "Na", "Na", "Na", "Na", "Na", "Na", "Na", "O", "O", "O", "O", "O", "O", "O", "O", "O", "O", "O", "O", "O", "O", "O", "O", "O", "O", "O", "O", "O", "O", "O", "O", "O", "O", "O", "O", "O", "O", "O", "O", "O", "O", "O", "O", "O", "O", "O", "Hf", "Hf", "Hf", "Hf", "Hf", "Hf", "Hf", "Hf", "Hf", "Hf", "Hf", "Hf", "Hf", "Sr", "Sr", "Sr", "Sr", "Sr", "Sr", "Sr", "Sr", "Sr", "Sr", "Sr", "Sr", "Sr"], "cell": [[5.622, 0.0, 0.0], [0.0, 5.622, 0.0], [0.0, 0.00157, 48.513102]], "positions": [[1.194669, 1.513033, 48.190951], [1.405227, 1.405803, 7.458362], [1.35311, 1.470352, 15.175629], [4.216227, 1.405197, 7.997166], [4.158551, 1.361545, 15.710789], [1.56115, 4.388317, 48.172509], [1.405773, 4.216803, 7.458362], [1.457332, 4.283165, 15.213814], [4.216773, 4.216197, 7.997166], [4.273371, 4.1732, 15.730127], [0.344857, 0.044941, 1.905456], [0.387581, 5.622289, 9.659705], [0.357745, 5.711852, 17.386694], [2.443471, 2.917026, 1.967954], [2.423419, 2.811289, 9.659705], [2.442452, 2.805889, 17.386899], [1.317738, 1.496192, 4.112236], [1.405227, 1.405803, 11.861048], [1.289983, 1.515082, 19.609902], [4.122997, 1.312561, 3.590745], [4.216227, 1.405197, 11.322244], [4.071132, 1.264487, 19.149255], [1.495047, 4.32131, 4.133973], [1.405773, 4.216803, 11.861048], [1.541826, 4.356345, 19.513331], [4.328598, 4.123821, 3.611774], [4.216773, 4.216197, 11.322244], [4.323202, 4.108334, 19.046088], [5.237763, 5.637019, 5.792708], [5.234419, 5.621711, 13.523587], [3.191885, 2.822603, 5.800245], [3.198581, 2.810711, 13.523587], [3.118082, 2.845543, 21.252537], [0.018192, -0.044223, -0.023291], [0.0, 5.622, 7.727764], [-0.010412, 5.549464, 15.458298], [2.811, 2.811, 7.727764], [2.799894, 2.732265, 15.453945], [0.013119, 5.512267, 3.870326], [0.0, 5.622, 11.591646], [-0.01271, 5.684667, 19.335383], [2.812481, 2.69737, 3.852964], [2.811, 2.811, 11.591646], [2.816379, 2.889746, 19.333438], [2.83553, 5.438659, 1.97279], [2.852609, 5.621825, 9.659705], [2.819523, 5.560828, 17.35217], [5.631934, 2.661294, 1.968363], [5.580391, 2.810825, 9.659705], [5.600142, 2.734492, 17.357302], [2.787347, 5.564136, 5.819073], [2.769391, 5.622175, 13.523587], [0.02871, 2.760126, 5.809557], [0.041609, 2.811175, 13.523587], [-0.025311, 2.953604, 21.423627], [1.118205, 1.714348, 23.115872], [1.059067, 1.752539, 31.737933], [1.055363, 1.75855, 40.103969], [3.890005, 1.105377, 23.470472], [3.870067, 1.059669, 31.735346], [3.878702, 1.068424, 40.150601], [4.026539, 1.089062, 48.588071], [1.721381, 4.558872, 23.278405], [1.751933, 4.563539, 31.737933], [1.757982, 4.570376, 40.103345], [4.502543, 3.951687, 23.599811], [4.562933, 3.870669, 31.735346], [4.557739, 3.879641, 40.149815], [4.497746, 3.96893, 48.580843], [5.786749, 5.727194, 25.447784], [5.620033, 5.622725, 33.833698], [5.712262, 5.604303, 42.228522], [2.636601, 2.762148, 25.448104], [2.812967, 2.811725, 33.833698], [2.725489, 2.796581, 42.222569], [1.766947, 1.046853, 27.64315], [1.751933, 1.05991, 35.929462], [1.72731, 1.086466, 44.414733], [4.551966, 1.738331, 27.507777], [4.562933, 1.752781, 35.932049], [4.571701, 1.756695, 44.221503], [1.058058, 3.867466, 27.579133], [1.059067, 3.87091, 35.929462], [1.086062, 3.899454, 44.416631], [3.89917, 4.535966, 27.448865], [3.870067, 4.563781, 35.932049], [3.868412, 4.571889, 44.225418], [-0.270677, 5.489863, 21.251899], [-0.050509, 5.617602, 29.639426], [0.001967, 5.622966, 38.027813], [-0.210685, 5.59641, 46.434937], [2.850313, 2.849324, 29.639623], [2.809033, 2.811966, 38.027813], [3.028864, 2.78547, 46.39794], [-0.011626, 5.648695, 23.369873], [0.0, 5.622604, 31.73664], [0.006462, 5.627065, 40.125539], [2.814616, 2.841129, 23.370079], [2.811, 2.811604, 31.73664], [2.807269, 2.816324, 40.126013], [2.812761, 2.767673, -0.026537], [0.016593, 5.623954, 27.541619], [0.0, 5.622846, 35.930755], [-0.011208, 5.627274, 44.320052], [2.801945, 2.801558, 27.541554], [2.811, 2.811846, 35.930755], [2.828026, 2.816396, 44.321496], [2.800516, 5.617355, 25.442636], [2.811422, 5.622725, 33.833698], [2.78951, 5.646989, 42.220352], [5.642418, 2.7922, 25.451783], [5.621578, 2.811725, 33.833698], [5.648428, 2.836206, 42.219989], [2.77291, 5.763025, 21.363405], [2.840143, 5.592836, 29.642027], [2.810578, 5.622966, 38.027813], [2.826855, 5.625212, 46.409073], [-0.009144, 2.799738, 29.636772], [0.000422, 2.811966, 38.027813], [-0.005854, 2.815661, 46.412733]]}}, "run_times": ["r²SCAN relaxation of a strained layer in the DFT code, 4 runs (20 atoms): 62 to 89 s each on 16 vCPUs (Intel Xeon).", "r²SCAN bands and permittivity of a strained layer in the DFT code, 2 runs (20 atoms): 104 to 136 s each on 16 vCPUs (AMD EPYC, Intel Xeon).", "r²SCAN, HSE06, dielectric-dependent hybrid and spin–orbit levels of a strained layer in the DFT code, 2 runs (20 atoms): 176 to 271 s each on 16 vCPUs (Intel Xeon).", "r²SCAN relaxation of the superlattice (120 atoms): 450 s on 16 vCPUs (Intel Xeon)."]}